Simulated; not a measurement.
{"formula": "AmO2", "space_group": "Fm-3m", "property": "band gap", "method": {"name": "HSE06, without phonons or spin–orbit coupling", "program": "our DFT code", "known_error": "In our tests on four magnetic dioxides of actinides, HSE06 missed the measured gap by 0.3 eV on average."}, "notes": ["The least direct gap is taken within one spin.", "With americium this gap may depend on the code: in our one test, of its diiodide, VASP's was 0.4 eV narrower than our DFT code's.", "HSE06's band edges were sought on its k-mesh, at points where the ground state's bands lie at or near their edges, and where its own levels pointed to a narrower gap. So a place that symmetry doesn't fix is usually taken from those bands, and is only rough.", "HSE06 with spin–orbit coupling isn't set up here for magnets.", "Spin–orbit coupling, which is left out, splits a partly filled f shell, and may change this gap markedly.", "Coordinates of k are in the reciprocal axes of the conventional cell.", "The remaining notes are on the crystal's structure and ground state.", "Nearly all the compounds of Am from which the hull is built are copies of like elements' compounds, so a missing competing phase is likelier than usual.", "A partly filled 5f shell has several states in r²SCAN, and a calculation can end in one that is up to 0.1 eV per atom above the lowest, with another gap and another ranking of the magnetic orders. In our tests against measurement, r²SCAN bound trivalent americium too weakly, by about 0.8 eV for each Am atom, and tetravalent by 0.4. So it can make americium divalent where it really isn't.", "r²SCAN can give a metal moments that are too large, or that the real one lacks, and can choose the wrong order."], "caution": "Some of these results are doubtful; see the notes after them.", "structure": {"cell": {"a": 5.382}, "sites": [["Am", "4a", 0, 0, 0], ["O", "8c", 0.25, 0.25, 0.25]], "relaxed_in": "r²SCAN", "starting_structure": "a measured one from the Crystallography Open Database"}, "values": {"band_gap_eV": 0.66, "gap_type": "indirect", "valence_top_at": "Γ", "conduction_bottom_at": "near k = (0.51, 0.49, 0.49)", "least_direct_gap_eV": 1.24, "least_direct_gap_at": "near k = (0.51, 0.49, 0.49)", "band_gap_with_spin_orbit_eV": null}, "ground_state": {"method": "r²SCAN", "program": "our DFT code", "energy_above_hull_meV_per_atom": 0, "band_gap_eV": 0.0, "band_gap_with_spin_orbit_eV": 0.0, "magnetic_order": "ferromagnetic"}, "notes_on_the_results": {"notes": ["Both edges belong to the majority spin.", "HSE06's state is the lower of two that were found with the d or f orbitals filled differently, by 97 meV per atom.", "Its orbitals have less symmetry than the structure, which wasn't relaxed in that state. A distortion would probably widen the gap, and an edge may lie at only some of the k-points that the structure makes equivalent.", "The structure was relaxed as a metal's, since r²SCAN leaves it no gap.", "The remaining notes are on the crystal's structure and ground state.", "The ground state's moments on americium are the spins alone, without the orbital moments that spin–orbit coupling brings. The real moments on americium, and their order, may be quite different, or they may vanish.", "r²SCAN puts the filled 5f levels of americium too high and the empty ones too low, which can close a gap, and then makes its magnetic order unreliable. Such salts are usually insulators, so the real crystal may well have a gap.", "Spin–orbit coupling takes the ground state's density of states at the Fermi level from 0.70 to 0.87 per eV per atom. So large a change may come from a sharp peak, and is then unreliable."]}, "run_times": {"this_property": ["Our DFT code, HSE06 single point with band energies, 5 runs (3 atoms, 7×7×7 k-mesh, spin-polarised): from 48 s (bands at 7 k-points) to 1.7 min (bands at 9 k-points) on 16 vCPUs, summing to 6.5 min.", "Our DFT code, PBEsol+U single point, 3 runs (3 atoms, 4×4×4 k-mesh, spin-polarised): 2 s each on 4 vCPUs (AMD EPYC), summing to 6 s.", "Our DFT code, PBEsol+U search for the lowest filling of the orbitals (3 atoms, 4×4×4 k-mesh, spin-polarised, light settings): 2 s on 4 vCPUs (AMD EPYC).", "Together these used 1.8 vCPU-hours."]}}